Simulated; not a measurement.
{"formula": "CuNiTe4", "space_group": "C2/m", "property": "Bader charges", "method": {"name": "r²SCAN, with Bader's analysis of the density", "program": "our DFT code", "known_error": "In our tests on over 100 crystals, our DFT code's and VASP's mean charges of an element differed by 0.01 e in the median, and by about 0.3 e at most, in perchlorates, where our DFT code's match a calculation with all the electrons."}, "notes": ["A Bader charge is not an oxidation state: in a salt it's usually smaller, and in an alloy it also counts how the atoms share the space.", "Our own script averages the atoms' charges, and gives any maximum of the density on a bond between two like atoms of a non-metal or metalloid to those atoms.", "Electrons between the atoms, as in an electride, count as an atom's unless the density has a maximum there.", "The values leave out spin–orbit coupling."], "values": {"mean_charges_e": {"Cu": 0.19, "Ni": 0.11, "Te": -0.07}, "mean_basin_volumes_Å3": {"Cu": 13.8, "Ni": 12.7, "Te": 28.9}}, "structure": {"cell": {"a": 12.374, "b": 3.94, "c": 6.868, "beta": 121.95}, "sites": [["Cu", "2a", 0, 0, 0], ["Ni", "2d", 0, 0.5, 0.5], ["Te", "4i", 0.1188, 0, 0.441], ["Te", "4i", 0.362, 0, 0.0587]], "relaxed_in": "r²SCAN", "starting_structure": "a calculated one from the Alexandria database"}, "ground_state": {"method": "r²SCAN", "program": "our DFT code", "energy_above_hull_meV_per_atom": 38, "magnetic_order": "none"}, "run_times": {"this_property": ["Our DFT code, r²SCAN single point with Bader charges (6 atoms, 675 k-points): 41 s on 4 vCPUs (AMD EPYC)."]}}